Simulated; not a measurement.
{"formula": "KCrP2S7", "space_group": "C2", "property": "relaxed structure and formation energy", "method": {"name": "r²SCAN", "program": "dft", "known_error": "On compounds other than oxides and halides in our tests, it missed measured formation enthalpies by 0.06 eV per atom and volumes by 1.6% on average. Its competing phases and elements may have used any of our builds. Put on one zero, their energies agreed within 0.13 meV per atom in nine of ten, but about one magnetic run in fifty ended in another state."}, "notes": ["The hull is built from a list of measured and predicted phases of these elements, in the same method. Most of those were relaxed by a learned potential and then loosely by DFT, which in a few left the potential's cell as it was.", "In our tests the cohesive energies of 22 transition metals missed by 0.4 eV per atom on average, and a compound carries its elements' errors in proportion.", "A label such as S1 counts that element's sites, in the structure's order.", "Our list of phases has no other structure of this formula, so none was compared.", "Its gap is called direct or indirect in the zone of the magnetic cell, which is twice as large as the crystal's primitive cell and folds its bands.", "r²SCAN can choose the wrong magnetic order, or give one to a crystal that really has none."], "caution": "Some of these results are doubtful; see the notes after them.", "values": {"formation_energy_eV_per_atom": -0.719, "energy_above_hull_meV_per_atom": 0, "cohesive_energy_eV_per_atom": 3.61, "band_gap_eV": 2.13, "gap_is_direct": false, "least_direct_gap_eV": 2.17, "density_g_per_cm3": 2.37, "volume_Å3_per_atom": 24.04, "magnetic_order": "antiferromagnetic", "kind_of_order_is_decided_in_this_method": true, "net_moment_μB_per_formula_unit": 0.0, "dimensions_of_bonding": 3, "is_polar": true, "nearest_neighbours_Å": {"P–S": 2.01, "Cr–S": 2.41, "K–S": 3.37}, "neighbours": {"K": "10 S at 3.37 to 4.01 Å [2 more S at 4.19 Å]", "Cr": "6 S (2 at 2.41, 2 at 2.43 and 2 at 2.44 Å) [CrS₆ octahedron, angles 83 to 102°]", "P": "4 S at 2.01 to 2.14 Å", "S1": "2 P at 2.14 Å (109° apart) and 2 K at 3.45 Å", "S2 and S4": "1 P at 2.01 to 2.02 Å, 1 Cr at 2.43 to 2.44 Å (P–S–Cr 86 to 116°) and 1 K at 3.37 to 3.50 Å", "S3": "1 P at 2.03 Å, 1 Cr at 2.41 Å (P–S–Cr 86°) and 2 K at 3.62 and 4.01 Å"}, "shortest_distances_of_other_pairs_Å": {"K–P": 4.19}, "lowest_mixture_of_other_formulas": [{"formula": "K3Cr2P3S12", "space_group": "P2_1/c", "share_of_atoms": 0.606, "formation_energy_eV_per_atom": -0.9, "structure_is_from": "the Materials Project"}, {"formula": "P4S10", "space_group": "P-1", "share_of_atoms": 0.212, "formation_energy_eV_per_atom": -0.221, "structure_is_from": "the Materials Project"}, {"formula": "CrPS4", "space_group": "C2/m", "share_of_atoms": 0.182, "formation_energy_eV_per_atom": -0.62, "structure_is_from": "the Materials Project"}], "energy_above_that_mixture_meV_per_atom": -13}, "measured": ["Measured at an unlisted temperature: a = 8.515 Å, b = 9.585 Å, c = 6.305 Å and β = 97.98° (Kopnin et al., Materials Research Bulletin 35, 1401, 2000; COD 1526724). The relaxed volume is 3.8% larger. In the measured cell, the relaxed fractional coordinates put every atom within 0.09 Å of its measured place.", "Measured: volume 23.16 Å³/atom (diffraction)."], "structure": {"cell": {"a": 8.581, "b": 9.698, "c": 6.406, "beta": 97.12}, "sites": [["K", "2a", 0, 0, 0], ["Cr", "2b", 0, 0.3949, 0.5], ["P", "4c", 0.2028, 0.7406, 0.5777], ["S", "2b", 0, 0.8685, 0.5], ["S", "4c", 0.1476, 0.5666, 0.7236], ["S", "4c", 0.1629, 0.3664, 0.2215], ["S", "4c", 0.1794, 0.2249, 0.6754]], "relaxed_in": "r²SCAN", "before_relaxation": {"source": "a measured one from the Crystallography Open Database", "space_group": "C2", "cell": {"a": 8.515, "b": 9.585, "c": 6.305, "beta": 97.98}, "sites": [["K", "2a", 0, 0, 0], ["Cr", "2b", 0, 0.4038, 0.5], ["P", "4c", 0.2016, 0.7506, 0.5796], ["S", "2b", 0, 0.881, 0.5], ["S", "4c", 0.1458, 0.5771, 0.731], ["S", "4c", 0.1598, 0.3764, 0.2164], ["S", "4c", 0.184, 0.2322, 0.6781]]}}, "notes_on_the_results": {"notes": ["DFT reaches this structure both by itself and after a learned potential has taken the relaxation's first steps. No distortion of lower symmetry was looked for, except any that an order of spins or orbitals brings, so the crystal may be unstable against one.", "Through its 6 S, Cr shares edges with 2 P, and corners with 2 P. Through its 4 S, P shares an edge with 1 Cr, and corners with 1 Cr and 1 P (P–S–P 109°). That count leaves out K.", "The formation energy is relative to bcc K, antiferromagnetic bcc Cr, black P (measured enthalpies usually start from red P or else from white P, which lies higher) and orthorhombic S₈.", "The relaxed crystal is itself among the listed phases, one from the Materials Project, and the Materials Project or the COD lists a sample in its space group.", "Without a U, the gap in r²SCAN of a compound with moments on an open d shell can be several times too narrow."]}, "run_times": {"relaxation_and_ground_state": ["r²SCAN single point, 10 runs: from 8 s (11 atoms, 36 k-points, light settings) to 21 s (22 atoms, 18 k-points, spin-polarised, light settings) on 4 vCPUs (AMD EPYC), summing to 2.3 min.", "r²SCAN single point, 6 runs (spin-polarised): from 6 s (22 atoms, 25 k-points, light settings) to 20 s (22 atoms, 80 k-points) on 16 vCPUs (AMD EPYC), summing to 77 s.", "r²SCAN relaxation, 2 runs (11 atoms, spin-polarised, 7 steps): 12 s (24 k-points) and 17 s (36 k-points) on 16 vCPUs (AMD EPYC).", "r²SCAN single point with band energies, 2 runs (22 atoms, 80 k-points, spin-polarised): 27 s (bands at 15 k-points) and 39 s (bands at 56 k-points) on 16 vCPUs (AMD EPYC).", "Together these used 55 vCPU-minutes."]}}